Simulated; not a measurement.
{"formula": "CaS", "space_group": "Fm-3m", "property": "relaxed structure and formation energy", "method": {"name": "r²SCAN", "program": "dft", "known_error": "On compounds other than oxides and halides in our tests, it missed measured formation enthalpies by 0.06 eV per atom and volumes by 1.6% on average. Its competing phases and elements may have used any of our builds. Put on one zero, their energies agreed within 0.13 meV per atom in nine of ten, but about one magnetic run in fifty ended in another state."}, "notes": ["A learned potential took the relaxation's first steps, and DFT finished it. No distortion of lower symmetry was looked for, except any that an order of spins or orbitals brings, so the crystal may be unstable against one.", "The hull is built from a list of measured and predicted phases of these elements, in the same method. Most of those were relaxed by a learned potential and then loosely by DFT, which in a few left the potential's cell as it was.", "The formation energy is relative to fcc Ca and orthorhombic S₈.", "The gap in r²SCAN is typically 20 to 30% too narrow, by our tests."], "values": {"formation_energy_eV_per_atom": -2.461, "energy_above_hull_meV_per_atom": 0, "cohesive_energy_eV_per_atom": 4.98, "band_gap_eV": 2.8, "gap_is_direct": false, "least_direct_gap_eV": 3.63, "density_g_per_cm3": 2.59, "volume_Å3_per_atom": 23.1, "magnetic_order": "none", "dimensions_of_bonding": 3, "is_polar": false, "nearest_neighbours_Å": {"Ca–S": 2.85}, "neighbours": {"Ca": "6 S at 2.85 Å [CaS₆ octahedron]", "S": "6 Ca at 2.85 Å"}, "lowest_mixture_of_other_formulas": [{"formula": "Ca6S5", "space_group": "C2/m", "share_of_atoms": 0.786, "formation_energy_eV_per_atom": -2.195, "structure_is_from": "Alexandria"}, {"formula": "CaS2", "space_group": "I4/mcm", "share_of_atoms": 0.214, "formation_energy_eV_per_atom": -1.575, "structure_is_by_analogy": true}], "energy_above_that_mixture_meV_per_atom": -399}, "measured": ["Measured at an unlisted temperature: a = 5.690 Å (Wyckoff, Crystal Structures, volume 1, 1963; COD 9008606). The relaxed volume is 0.3% larger.", "The measured enthalpy of formation is −2.5 eV per atom, at 298 K, taken here to be of the form with space group Fm-3m (quoted by Huang, arXiv:1507.06049, 2015).", "The measured band gap is about 4.43 eV, an indirect gap between Γ and X, at an unstated temperature, taken here to be of the form with space group Fm-3m (quoted by Ziati and Ez – Zahraouy, arXiv:2202.06947, 2022).", "The measured bulk modulus is 64 GPa, from the equation of state (quoted by Okba and Mezouar, Journal of Nano- and Electronic Physics, 2022).", "The measured melting point is 2797 K (quoted by Seko et al., arXiv:1310.1546, 2013).", "The measured heat capacity is 23.7 J/(K·mol of atoms), at 300 K (quoted by Nath et al., arXiv:1603.06924, 2016).", "The measured standard entropy is 28.25 J/(K·mol of atoms), at 298 K (quoted by the CRC Handbook of Chemistry and Physics, 2000).", "The measured linear thermal expansion is 13.4 × 10⁻⁶/K, up to 723 K, by x-ray powder diffraction (Barbaro et al., 2023). Expansion usually quickens as a crystal warms, so a value that takes in higher temperatures tends to lie above the one at 300 K.", "The measured highest infrared-active phonon that isn't an LO mode is 229 cm⁻¹, at 300 K, by infrared reflectivity, on a single crystal (quoted by Chmeruk and Núñez-Valdez, arXiv:2212.11645, 2022).", "The measured isotropic chemical shift of its S atoms is −29.1 ppm, relative to liquid CS₂, by ³³S NMR (quoted by Pallister et al., CrystEngComm, 2013).", "The measured first step of the 4f–5d absorption, at the band's low-energy edge, of dilute Eu²⁺ in this crystal is 2.07 eV, from compiled spectroscopic data (assessed by Dorenbos, Journal of Materials Chemistry C, 2023).", "The measured Stokes shift of dilute Eu²⁺ in this crystal is 0.16 eV, from compiled spectroscopic data (assessed by Dorenbos, Journal of Materials Chemistry C, 2023).", "The measured 5d–4f emission of dilute Eu²⁺ in this crystal is 1.91 eV, from the absorption and Stokes shift (assessed by Dorenbos, Journal of Materials Chemistry C, 2023).", "A measured enthalpy of formation is usually for about 298 K, and from the elements in their standard states. It includes zero-point motion and the heat that the compound and its elements take up from 0 K, which a calculated formation energy leaves out.", "A measured gap includes the effects of vibrations and of spin–orbit coupling, which usually narrow it, and an optical one is lower again by the exciton's binding. Where the gap is indirect, a value that isn't said to be direct or indirect may be the lowest direct gap.", "Measured: band gap 4.43 eV.", "Measured: band gap 4.41 eV.", "Measured: cohesive energy 925 kJ/mol (heats of formation).", "Measured: cohesive energy 222 kcal/mol (six-coordinate structure).", "Measured: density 2.59 g/cm³ (oldhamite, calculated from X-ray cell).", "Measured: density 2.58 g/cm³ (oldhamite, 298 K).", "Measured: density 2.59 g/cm³ (oldhamite, cubic).", "Measured: formation enthalpy -113.4 kcal/mol (291 K).", "Measured: formation enthalpy -482 kJ/mol (cubic).", "Measured: formation enthalpy -113.8 kcal/mol (298 K).", "Measured: smallest direct gap 5.34 eV (NaCl type, single crystal, 2 K, direct gap at X point).", "Measured: smallest direct gap 5.34 eV.", "Measured: smallest direct gap 5.34 eV (NaCl structure, 2 K, at X).", "Measured: volume 23.03 Å³/atom (diffraction)."], "structure": {"cell": {"a": 5.696}, "sites": [["Ca", "4a", 0, 0, 0], ["S", "4b", 0.5, 0.5, 0.5]], "relaxed_in": "r²SCAN", "before_relaxation": {"source": "a measured one from the Crystallography Open Database", "space_group": "Fm-3m", "cell": {"a": 5.69}, "sites": [["Ca", "4a", 0, 0, 0], ["S", "4b", 0.5, 0.5, 0.5]]}}, "notes_on_the_results": {"notes": ["Through its 6 S, Ca shares edges with 12 Ca, and corners with 6 Ca (Ca–S–Ca 180°).", "Learned potentials relaxed some other structures of this formula and put them higher, and DFT didn't calculate them. The nearest is in space group P6_3/mmc, and is estimated to lie about 150 meV per atom higher.", "The relaxed crystal is itself among the listed phases, one from the Materials Project, and the Materials Project or the COD lists a sample in its space group.", "No moments survive from a start with parallel spins.", "The band gap is indirect, from Γ to X. The least direct gap lies at X."]}, "run_times": {"relaxation_and_ground_state": ["r²SCAN single point, 2 runs (2 atoms): 3 s (9×9×9 k-mesh) and 7 s (6×6×6 k-mesh, spin-polarised) on 4 vCPUs.", "r²SCAN relaxation (2 atoms, 6×6×6 k-mesh, 4 steps): 3 s on 4 vCPUs (AMD EPYC).", "r²SCAN single point with band energies, 2 runs (2 atoms, 6×6×6 k-mesh): 4 s (bands at 52 k-points) and 4 s (bands at 5 k-points) on 4 vCPUs (Intel Xeon).", "Together these used 84 vCPU-seconds."]}}